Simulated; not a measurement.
{"formula": "BaPt(BO3)2", "space_group": "R-3", "property": "refractive index and optical absorption", "method": {"name": "r²SCAN by independent particles, moved to HSE06's gap, without excitons, local fields, phonons or spin–orbit coupling", "program": "dft", "known_error": "In our tests on 54 crystals with direct gaps over 1.2 eV, it missed the refractive index measured below the gap by 3% on average, while Abbe numbers were about a quarter too high, and absorption near the edge was often only half the measured."}, "notes": ["If p, d or f levels of Pt form a band edge, spin–orbit coupling mixes them, which can brighten a weak or forbidden transition, though not one that parity forbids.", "If this gap lies between the filled and the empty d levels of Pt, excitations within that shell can absorb light far below it.", "The onsets share the error of HSE06's gap. We have no test on such crystals, and in our tests on nine compounds of Pd, Pt or Ir without moments, none an oxide, fluoride or chloride, HSE06 missed the measured gap by 0.3 eV on average, either way.", "Coordinates of k are in the reciprocal axes of the conventional cell.", "The remaining notes are on the crystal's structure and ground state.", "In our tests on compounds of Rh, Ir, Pd, Pt or Au with oxygen or a halogen, the gap in r²SCAN was typically 30 to 50% narrower than HSE06's, which may itself be too wide."], "structure": {"cell": {"a": 4.919, "c": 17.923}, "sites": [["Ba", "3a", 0, 0, 0], ["Pt", "3b", 0, 0, 0.5], ["B", "6c", 0, 0, 0.2252], ["O", "18f", 0.0336, 0.4142, 0.898]], "relaxed_in": "r²SCAN", "starting_structure": "a calculated one, made by putting other elements into a structure from the Materials Project or the Crystallography Open Database and relaxing it with the learned potential PET-OMat"}, "values": {"refractive_index_at_long_wavelengths": 1.97, "electronic_permittivity": 3.9, "refractive_index_at_589_nm": 2.03, "refractive_index_at_589_nm_by_polarisation": {"across c": 2.1, "along c": 1.89}, "birefringence_at_long_wavelengths": 0.175, "birefringence_at_589_nm": 0.208, "abbe_number": 22, "onset_of_direct_absorption_at_1_per_μm_eV": 4.14, "onset_above_band_gap_eV": 0.21, "onset_of_direct_absorption_at_10_per_μm_eV": 4.31, "direct_absorption_at_589_nm_per_μm": 0, "efficiency_of_an_ideal_solar_cell_0.5_μm_thick_by_direct_absorption_percent": 0.0}, "ground_state": {"method": "r²SCAN", "program": "dft", "energy_above_hull_meV_per_atom": 26, "magnetic_order": "none"}, "notes_on_the_results": {"notes": ["Every transition is moved up by 1.33 eV, which makes the least direct gap 4.13 eV, as in HSE06. The band gap in HSE06 is 3.93 eV, and without phonons nothing is absorbed between the two.", "The transition across r²SCAN's least direct gap, at the zone-boundary point k = (0.5, 0, 0.5), is forbidden or nearly so: its Kane energy 2|p|²/m is under 0.01 eV. The first transition at that point whose mean Kane energy is 1 eV or more lies 2.79 eV higher.", "Up to 11 eV, the mean ε₂, smoothed, has 5 peaks, of which the lowest in energy and the most prominent are 3.6 at 4.6 eV, 4.8 at 6.1 eV, 3.5 at 7.1 eV and 3.5 at 10.2 eV."]}, "run_times": {"this_property": ["HSE06 single point with band energies (10 atoms, 81 k-points, bands at 2 k-points): 16 s on 16 vCPUs (AMD EPYC).", "r²SCAN single point with independent-particle optics, 2 runs (10 atoms, 196 k-points): 10 s (1 k-point for the optics, 26 empty bands) and 3.8 min (39 empty bands) on 4 vCPUs (AMD EPYC).", "Together these used 20 vCPU-minutes."]}}